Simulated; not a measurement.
{"formula": "SrGeTeO6", "space_group": "P312", "property": "effective masses", "method": {"name": "r²SCAN without spin–orbit coupling or phonons, as the bare bands' conductivity masses, averaged over each edge's carriers at 300 K", "program": "The DFT code and BoltzTraP2 26.3.1"}, "notes": ["A carrier's mass is the harmonic mean over directions.", "The distance to the next band is the least at one k-point, among the states within 0.1 eV of the edge.", "Coordinates of k are in the reciprocal axes of the conventional cell.", "The remaining notes are on the crystal's structure and ground state.", "The gap in r²SCAN is typically 20 to 30% too narrow, by our tests."], "caution": "Some of these results are doubtful; see the notes after them.", "structure": {"cell": {"a": 5.079, "c": 5.44}, "sites": [["Sr", "1a", 0, 0, 0], ["Ge", "1d", "1/3", "2/3", 0.5], ["Te", "1f", "2/3", "1/3", 0.5], ["O", "6l", 0.004, 0.3823, 0.6977]], "relaxed_in": "r²SCAN", "starting_structure": "a measured one from the Crystallography Open Database"}, "values": {"electron_mass_mₑ": 0.49, "electron_masses_by_direction_mₑ": {"in the ab plane": 0.44, "along c": 0.66}, "electron_density_of_states_mass_mₑ": 0.49, "effective_density_of_conduction_states_at_300_K_per_cm3": 8.6e+18, "conduction_bottom_at": "Γ", "distance_to_the_next_conduction_band_eV": 2.82, "hole_mass_mₑ": 8.0, "hole_masses_by_direction_mₑ": {"in the ab plane": 9.2, "along c": 6.4}, "hole_density_of_states_mass_mₑ": 22, "effective_density_of_valence_states_at_300_K_per_cm3": 2.5e+21, "valence_top_at": "near k = (0.65, −0.31, 0.23)", "distance_to_the_next_valence_band_eV": 0.03}, "ground_state": {"method": "r²SCAN", "program": "dft", "energy_above_hull_meV_per_atom": 0, "magnetic_order": "none"}, "notes_on_the_results": {"notes": ["HSE06 puts the valence top near k = (0.25, 0, 0), so the holes' masses may differ from these."], "on_the_method": {"known_error": "We have no test on bands as narrow as its holes', whose masses depend strongly on the functional, and whose real carriers often hop as small polarons, while in our tests the electrons' masses of 12 semiconductors were 8% off HSE06's."}}, "run_times": {"this_property": ["r²SCAN single point with band energies, 3 runs (9 atoms, 81 k-points): from 4 s (bands at 1 k-point) to 21 s (bands at 65 k-points) on 4 vCPUs (AMD EPYC), summing to 33 s.", "r²SCAN single point with band energies, 3 runs (9 atoms, 81 k-points): from 7 s (bands at 283 k-points) to 8 s (bands at 320 k-points) on 16 vCPUs (AMD EPYC), summing to 23 s.", "BoltzTraP2, band interpolation and Boltzmann transport (9 atoms, 5 bands, 348 irreducible k-points): 8 s on 4 vCPUs (Intel Xeon).", "Together these used 8.9 vCPU-minutes."]}}